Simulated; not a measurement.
{"formula": "MnPS3", "space_group": "R-3", "property": "infrared spectrum", "method": {"name": "PBEsol+U (U = 3.9 eV on Mn), from the harmonic vibrations at Γ and the Born charges", "program": "dft", "known_error": "In our tests of r²SCAN on 200 measured infrared and Raman lines of 41 crystals, half of the frequencies were within 1.6% and nine in ten within 7%, soft ones worst, but no intensity was compared with a measurement; none of those tests was in PBEsol+U."}, "notes": ["By symmetry, the optical modes are 5Ag + 5Eg, seen in Raman spectra alone; and 4Au + 4Eu, seen in infrared spectra alone.", "The lines are at their harmonic, transverse frequencies. Stability away from Γ wasn't calculated. Only some are described one by one, mostly the strongest. Intensities are areas, averaged over directions and for a mole of the formula as it's written. A relative one has the largest as 100, and is null where symmetry forbids the line. Brackets give the direction of the field that is absorbed. Only the main shares of the kinetic energy are given. A line with no motion named may still stretch bonds.", "The remaining notes are on the crystal's structure and ground state.", "Without a U, the gap in r²SCAN+rVV10 of a compound with moments on an open d shell can be several times too narrow.", "r²SCAN+rVV10 can choose the wrong magnetic order, or give one to a crystal that really has none."], "values": {"infrared_active_lines": 8, "strongest_line_cm-1": 557, "its_intensity_km_per_mol": 951, "total_intensity_km_per_mol": 1561, "highest_polar_longitudinal_frequency_cm-1": 588, "lines": [{"frequency_cm-1": 62, "symmetry": "Ag", "relative_intensity": null, "raman_active": true, "kinetic_energy": "Mn 61%, S 39%"}, {"frequency_cm-1": 149, "symmetry": "Eu (⊥ c)", "relative_intensity": 17, "raman_active": false, "kinetic_energy": "Mn 55%, S 33%"}, {"frequency_cm-1": 177, "symmetry": "Eu (⊥ c)", "relative_intensity": 27, "raman_active": false, "kinetic_energy": "S 88%", "motion": "bends P₂S₆ groups"}, {"frequency_cm-1": 241, "symmetry": "Eu (⊥ c)", "relative_intensity": 14, "raman_active": false, "kinetic_energy": "S 88%", "motion": "bends P₂S₆ groups"}, {"frequency_cm-1": 305, "symmetry": "Au (∥ c)", "relative_intensity": 4, "raman_active": false, "kinetic_energy": "S 64%, Mn 19%, P 17%", "motion": "bends P₂S₆ groups"}, {"frequency_cm-1": 435, "symmetry": "Au (∥ c)", "relative_intensity": 2, "raman_active": false, "kinetic_energy": "S 73%, P 26%", "motion": "stretches P–S symmetrically"}, {"frequency_cm-1": 557, "symmetry": "Eu (⊥ c)", "relative_intensity": 100, "raman_active": false, "kinetic_energy": "P 61%, S 39%", "motion": "stretches P–S antisymmetrically"}, {"frequency_cm-1": 558, "symmetry": "Ag", "relative_intensity": null, "raman_active": true, "kinetic_energy": "P 80%, S 20%", "motion": "stretches P–S symmetrically"}], "all_absorbing_lines_cm-1": [148, 149, 177, 181, 241, 305, 435, 557], "their_relative_intensities": [1, 17, 27, 0, 14, 4, 2, 100]}, "structure": {"cell": {"a": 6.033, "c": 19.332}, "sites": [["Mn", "6c", 0, 0, 0.1672], ["P", "6c", 0, 0, 0.4431], ["S", "18f", 0.0016, 0.3264, 0.5836]], "relaxed_in": "r²SCAN+rVV10", "starting_structure": "a calculated one from the Alexandria database"}, "ground_state": {"method": "r²SCAN+rVV10", "program": "dft", "energy_above_hull_meV_per_atom": 0, "magnetic_order": "antiferromagnetic"}, "notes_on_the_results": {"notes": ["Perturbation theory here doesn't take r²SCAN+rVV10 with spin, so the crystal was relaxed again in PBEsol+U, with a U of 3.9 eV on Mn. These results are for that crystal, and the structure that is given is the one from which it began. The new cell is 4.2% larger, and its gap on the k-mesh is 2.40 eV.", "The Born charges, as means over directions and each element's atoms, are 2.13 for Mn, 2.20 for P and −1.44 for S."]}, "run_times": {"this_property": ["PBEsol+U single point (10 atoms, 4×4×4 k-mesh, spin-polarised): 11 s on 4 vCPUs (Intel Xeon).", "PBEsol+U relaxation (10 atoms, 4×4×4 k-mesh, spin-polarised, 8 steps): 69 s on 4 vCPUs (Intel Xeon).", "PBEsol+U relaxation (10 atoms, 196 k-points, spin-polarised, 2 steps): 23 s on 16 vCPUs (Intel Xeon).", "PBEsol+U single point with band energies, 3 runs (10 atoms, 196 k-points, spin-polarised): from 18 s (bands at 45 k-points) to 21 s (bands at 65 k-points) on 16 vCPUs (AMD EPYC), summing to 58 s.", "PBEsol+U DFPT Γ-point phonons, permittivity and Born charges with their ground state (10 atoms, 81 k-points, 200-point k-mesh for the field's response in a reduced basis, spin-polarised): 6.4 min on 16 vCPUs (AMD EPYC).", "Together these used 2.1 vCPU-hours."]}}